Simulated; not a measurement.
{"formula": "Gd5Ga3", "space_group": "P4/ncc", "property": "electric field gradients and quadrupole couplings", "method": {"name": "r²SCAN", "program": "dft", "known_error": "In our tests on 74 crystals, none a known magnet or with a U, 83 quadrupole couplings lay typically 10% from the measured ones, but small ones can be far off, and in four salts with nearly degenerate d orbitals Fe's Mössbauer splittings were mostly 1.6 to 3 times too large."}, "notes": ["The gradients are for atoms at rest. Vzz is the tensor's principal value of largest size. A coupling is the size of eQVzz/h, for the isotope's tabulated quadrupole moment Q (Stone, IAEA, INDC(NDS)-0833, 2021). A site's number counts its element's sites in the structure's order.", "Spin–orbit coupling is left out, which can move the gradients at and beside Gd. In our tests it moved some heavy elements' by next to nothing, and Bi's in Bi₂Se₃ by over half.", "The gradient at Gd1 and Gd2 is less sure than the known error says: in our tests on three metals, Gd's was 0.4 to 1.6 times the measured one.", "The gradients are those of the magnetic state, whose order, uneven filling of the orbitals or slight distortion can give a site a gradient or an asymmetry that the structure's symmetry forbids. Where it makes a site's atoms differ, the largest is given. An NQR line leaves out the hyperfine field of that order, which would split it.", "The remaining notes are on the crystal's structure and ground state.", "r²SCAN can choose the wrong magnetic order in a metal."], "caution": "Some of these results are doubtful; see the notes after them.", "structure": {"origin_choice": 2, "cell": {"a": 7.618, "c": 14.56}, "sites": [["Gd", "4c", 0.25, 0.25, 0.2293], ["Gd", "16g", 0.0667, 0.5941, 0.1003], ["Ga", "4c", 0.25, 0.25, 0.011], ["Ga", "8f", 0.1312, 0.8688, 0.25]], "relaxed_in": "r²SCAN", "starting_structure": "a measured one from the Crystallography Open Database"}, "values": {"sites": {"Gd1": {"Vzz_1e21_V_per_m2": 8.1, "asymmetry": 0.0, "isotope": "155Gd", "quadrupole_coupling_size_MHz": 249, "highest_NQR_line_MHz": 124}, "Gd2": {"Vzz_1e21_V_per_m2": 5.73, "asymmetry": 0.26, "isotope": "155Gd", "quadrupole_coupling_size_MHz": 176, "highest_NQR_line_MHz": 88.9}, "Ga1": {"Vzz_1e21_V_per_m2": 1.41, "asymmetry": 0.0, "Vzz_axis": "along c (towards a neighbouring Gd)", "isotope": "69Ga", "quadrupole_coupling_size_MHz": 5.83, "highest_NQR_line_MHz": 2.91}, "Ga2": {"Vzz_1e21_V_per_m2": -2.68, "asymmetry": 0.73, "Vzz_axis": "at 90° to its shortest bond (to Ga)", "isotope": "69Ga", "quadrupole_coupling_size_MHz": 11.1, "highest_NQR_line_MHz": 6.0}}}, "ground_state": {"method": "r²SCAN", "program": "dft", "energy_above_hull_meV_per_atom": 1, "magnetic_order": "antiferromagnetic"}, "notes_on_the_results": {"notes": ["By Löwdin's projections, Ga1's p orbital along the axis of Vzz holds 0.89 electrons, and the two across it 0.91 each on average; Ga2's p orbital along the axis of Vzz holds 0.91 electrons, and the two across it 0.81 each on average. These counts move charge from anions to cations, so they compare only between sites with like neighbours, and to about 0.03 electron. In our tests an imbalance of under 0.2 electron followed the gradient poorly.", "At Gd1 and Gd2, a coarser mesh of k-points may change the gradient by up to a quarter, or by 0.04 × 10²¹ V/m² where it is small."]}, "run_times": {"this_property": ["r²SCAN single point with electric field gradients, 2 runs (32 atoms, spin-polarised): 4.6 min (64 k-points) and 6.7 min (128 k-points) on 16 vCPUs (Intel Xeon).", "r²SCAN single point (32 atoms, 128 k-points, spin-polarised): 4.9 min on 16 vCPUs (Intel Xeon).", "Together these used 4.3 vCPU-hours."]}}